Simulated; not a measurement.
{"formula": "Li2BrCl", "space_group": "P3m1", "property": "effective masses", "method": {"name": "r²SCAN without spin–orbit coupling or phonons, as the bare bands' conductivity masses, averaged over each edge's carriers at 300 K", "program": "The DFT code and BoltzTraP2 26.3.1", "known_error": "In our tests against HSE06 with spin–orbit coupling, r²SCAN's mean masses were 8% off for the electrons of 12 semiconductors and 13% off for the holes of nine, which were mostly too light."}, "notes": ["A carrier's mass is the harmonic mean over directions.", "The distance to the next band is the least at one k-point, among the states within 0.1 eV of the edge.", "Spin–orbit coupling splits a degenerate valence top, and can make the holes' density-of-states mass lighter.", "The remaining notes are on the crystal's structure and ground state.", "The gap of a halide in r²SCAN is typically 25 to 35% too narrow, by our tests."], "structure": {"cell": {"a": 4.028, "c": 6.461}, "sites": [["Li", "1a", 0, 0, 0], ["Li", "1b", "1/3", "2/3", 0.4668], ["Br", "1a", 0, 0, 0.6047], ["Cl", "1b", "1/3", "2/3", 0.1019]], "relaxed_in": "r²SCAN", "starting_structure": "a calculated one, made by putting other elements into a structure from the Materials Project or the Crystallography Open Database and relaxing it with the learned potential PET-OMat"}, "values": {"electron_mass_mₑ": 0.48, "electron_masses_by_direction_mₑ": {"in the ab plane": 0.49, "along c": 0.46}, "electron_density_of_states_mass_mₑ": 0.47, "effective_density_of_conduction_states_at_300_K_per_cm3": 8.1e+18, "conduction_bottom_at": "Γ", "distance_to_the_next_conduction_band_eV": 2.06, "hole_mass_mₑ": 2.3, "hole_masses_by_direction_mₑ": {"in the ab plane": 1.6, "along c": 33}, "hole_density_of_states_mass_mₑ": 5.4, "effective_density_of_valence_states_at_300_K_per_cm3": 3.1e+20, "valence_top_at": "Γ", "distance_to_the_next_valence_band_eV": 0.0}, "ground_state": {"method": "r²SCAN", "program": "dft", "energy_above_hull_meV_per_atom": 8, "magnetic_order": "none"}, "notes_on_the_results": {"notes": ["Two bands meet at the valence top, to within 5 meV."]}, "run_times": {"this_property": ["r²SCAN single point with band energies, 5 runs (4 atoms, 144 k-points): from 10 s (bands at 80 k-points) to 19 s (bands at 320 k-points) on 4 vCPUs (Intel Xeon), summing to 60 s.", "BoltzTraP2, band interpolation and Boltzmann transport (4 atoms, 4 bands, 286 irreducible k-points): 11 s on 4 vCPUs (AMD EPYC).", "Together these used 4.7 vCPU-minutes."]}}